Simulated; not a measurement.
{"formula": "LaRhZn", "space_group": "C2/m", "property": "orbital make-up of the electronic states", "method": {"name": "r²SCAN, with Löwdin's projections of the states", "program": "our DFT code", "known_error": "In our tests on 61 crystals, our DFT code and VASP agreed within 0.05 eV on a centre and 1 point on a share nine times in ten, but another choice of orbitals often changes a share by 10 to 60% of itself, and typically moves a centre by 0.1 eV, or by 0.3 for an early metal's d and 0.7 for a metal's p."}, "notes": ["Our DFT code projects the states on free atoms' orbitals, made orthogonal by Löwdin's method, and our own script averages over energy, so counts and shares are approximate.", "A shell's centre is the mean energy of the middle 80% of its filled states, over all its element's atoms, and its marks are the means around their 10% and 90% points. Its count includes its share of the bonds, so a formally empty shell has one too.", "In our tests against measurement (in arXiv:1505.05245 and arXiv:2007.11150), r²SCAN put the d states of Zn and Cd 1.6 to 3.2 eV too high.", "Energies are from the Fermi level, and states are counted down to −12 eV, or −17 for La 5d and Zn 3d. A shell may have gaps between its marks, so its centre is a mean and needn't be a level. Weight in a distant band can pull a mark far out, and the centre too.", "Densities of states are of both spins, and are converged to about 5%, except beside narrow peaks and in dips. Those at the Fermi level are averaged over about 0.1 eV, so beside a steep edge they take in its tail.", "The rest of the states lies in shells that aren't named, such as most elements' outer s, or in no orbital, as between the atoms. Most metals' empty p shells aren't projected on, so their neighbours' counts and shares take in part of that weight.", "The d shell of La is wide enough to take in part of the neighbours' states, so its weight in the filled states and at the Fermi level can be too high.", "The f shell of La is empty in the free atom, so its count is mixed in from other states, and its weight in the filled states and at the Fermi level depends much on the projection."], "caution": "The crystal's structure or ground state is in some doubt; see the notes after the results.", "structure": {"cell": {"a": 10.087, "b": 4.067, "c": 7.332, "beta": 122.7}, "sites": [["La", "4i", 0.0667, 0, 0.3069], ["Rh", "4i", 0.3408, 0, 0.3153], ["Zn", "4i", 0.3079, 0, 0.9301]], "relaxed_in": "r²SCAN", "starting_structure": "a calculated one from the Alexandria database"}, "values": {"filled_shells": {"La 5d": {"electrons_per_atom": 2.3, "centre_eV": -2.31, "lower_mark_eV": -4.9, "upper_mark_eV": -0.4}, "La 4f": {"electrons_per_atom": 0.2, "centre_eV": -1.83, "lower_mark_eV": -3.4, "upper_mark_eV": -0.3}, "Rh 4d": {"electrons_per_atom": 8.5, "centre_eV": -2.34, "lower_mark_eV": -3.5, "upper_mark_eV": -1.2}, "Zn 3d": {"electrons_per_atom": 10.0, "centre_eV": -7.24, "lower_mark_eV": -7.5, "upper_mark_eV": -7.0}}, "states_at_the_fermi_level_per_eV_per_atom": 0.57, "mean_states_per_eV_per_atom_in_ranges_from_the_fermi_level": {"−1.5 to 0 eV": 0.68, "−0.3 to 0 eV": 0.55, "0 to 0.3 eV": 0.56, "0 to 1.5 eV": 0.6}, "shares_at_the_fermi_level_percent": {"La 5d": 42, "Rh 4d": 19, "La 4f": 5, "Zn 3d": 1, "the rest": 33}, "states_at_the_fermi_level_per_eV_per_atom_of_its_element": {"La 5d": 0.72, "La 4f": 0.09, "Rh 4d": 0.32, "Zn 3d": 0.01}}, "ground_state": {"method": "r²SCAN", "program": "our DFT code", "energy_above_hull_meV_per_atom": 51, "magnetic_order": "none"}, "notes_on_the_results": {"notes": ["Within 1.5 eV of the Fermi level the density of states, per eV and atom and averaged over about 0.1 eV, is highest (1.43) at the lower end of that range. Within 1.5 eV of the Fermi level it is lowest (0.32) at −0.75 eV.", "The remaining notes are on the crystal's structure and ground state.", "The crystal lies 51 meV per atom above another structure of this formula, one from the Materials Project in space group Pnma."]}, "run_times": {"this_property": ["Our DFT code, r²SCAN single point with density of states (6 atoms, 10×10×10 k-mesh, 19×19×19 k-mesh for the density of states): 38 s on 16 vCPUs (AMD EPYC)."]}}